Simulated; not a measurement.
{"formula": "V2WRh5", "space_group": "Pbam", "property": "orbital make-up of the electronic states", "method": {"name": "r²SCAN, with Löwdin's projections of the states", "program": "our DFT code", "known_error": "In our tests on 61 crystals, our DFT code and VASP agreed within 0.05 eV on a centre and 1 point on a share nine times in ten, but another choice of orbitals often changes a share by 10 to 60% of itself, and typically moves a centre by 0.1 eV, or by 0.3 for an early metal's d and 0.7 for a metal's p."}, "notes": ["Our DFT code projects the states on free atoms' orbitals, made orthogonal by Löwdin's method, and our own script averages over energy, so counts and shares are approximate.", "A shell's centre is the mean energy of the middle 80% of its filled states, over all its element's atoms, and its marks are the means around their 10% and 90% points. Its count includes its share of the bonds, so a formally empty shell has one too.", "Energies are from the Fermi level, and states are counted down to −12 eV, or −17 for V 3d and W 5d. A shell may have gaps between its marks, so its centre is a mean and needn't be a level. Weight in a distant band can pull a mark far out, and the centre too.", "Densities of states are of both spins, and are converged to about 5%, except beside narrow peaks and in dips. Those at the Fermi level are averaged over about 0.1 eV, so beside a steep edge they take in its tail.", "The rest of the states lies in shells that aren't named, such as most elements' outer s, or in no orbital, as between the atoms. Most metals' empty p shells aren't projected on, so their neighbours' counts and shares take in part of that weight.", "These states are calculated without spin–orbit coupling, which would split W 5d."], "values": {"filled_shells": {"V 3d": {"electrons_per_atom": 3.8, "centre_eV": -2.15, "lower_mark_eV": -5.0, "upper_mark_eV": -0.3}, "W 5d": {"electrons_per_atom": 4.8, "centre_eV": -2.94, "lower_mark_eV": -5.3, "upper_mark_eV": -0.4}, "Rh 4d": {"electrons_per_atom": 8.2, "centre_eV": -3.21, "lower_mark_eV": -5.3, "upper_mark_eV": -1.0}}, "states_at_the_fermi_level_per_eV_per_atom": 0.66, "mean_states_per_eV_per_atom_in_ranges_from_the_fermi_level": {"−1.5 to 0 eV": 1.06, "−0.3 to 0 eV": 0.84, "0 to 0.3 eV": 0.66, "0 to 1.5 eV": 1.11}, "shares_at_the_fermi_level_percent": {"Rh 4d": 44, "V 3d": 29, "W 5d": 16, "the rest": 11}, "states_at_the_fermi_level_per_eV_per_atom_of_its_element": {"V 3d": 0.76, "W 5d": 0.85, "Rh 4d": 0.46}}, "structure": {"cell": {"a": 5.393, "b": 10.794, "c": 3.786}, "sites": [["V", "4g", 0.2346, 0.3704, 0], ["W", "2b", 0, 0, 0.5], ["Rh", "2d", 0, 0.5, 0.5], ["Rh", "4g", 0.2434, 0.1227, 0], ["Rh", "4h", 0.0122, 0.752, 0.5]], "relaxed_in": "r²SCAN", "starting_structure": "a calculated one from the Alexandria database"}, "ground_state": {"method": "r²SCAN", "program": "our DFT code", "energy_above_hull_meV_per_atom": 52, "magnetic_order": "none"}, "notes_on_the_results": {"notes": ["Within 1.5 eV of the Fermi level the density of states, per eV and atom and averaged over about 0.1 eV, is highest (1.56) at +1.05 eV. Within 1.5 eV of the Fermi level it is lowest (0.65) at +0.10 eV."]}, "run_times": {"this_property": ["Our DFT code, r²SCAN single point with density of states (16 atoms, 252 k-points, 1,224-point k-mesh for the density of states): 83 s on 16 vCPUs (Intel Xeon)."]}}